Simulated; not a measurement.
{"formula": "CeS", "space_group": "Fm-3m", "property": "relaxed structure and ground state", "method": {"name": "rev-vdW-DF2", "program": "VASP 6.6.1", "in_general": "The crystal is relaxed with density functional theory in VASP, a plane-wave PAW code, using rev-vdW-DF2, a nonlocal van der Waals functional, with spin. DFT starts from a learned potential's guess (PET-MAD or PET-OMat) where that lies near the starting structure, and from the starting structure too where the guess goes far. A few collinear magnetic orders are tried wherever a moment survives, and the relaxation keeps the starting symmetry unless such an order lowers it. All this is at 0 K, for perfectly ordered crystals, without zero-point energy, spin–orbit coupling or a Hubbard U. VASP gives the energies, forces and stresses, and our own optimiser moves the atoms and the cell, with the stress corrected for the finite cutoff.", "caveats": ["A partly filled f shell can have several states, which VASP didn't search, so this one may not be the lowest. We haven't tested this functional against measurements on such crystals.", "The ground state's runs didn't search the filling of the open d or f shell, so a state of lower energy, perhaps with a gap, may have been missed."]}, "notes": ["Ce's 4f electrons are in the valence. Functionals often place such levels poorly, and we haven't tested rev-vdW-DF2 on them.", "A partly filled f shell can have several states, which VASP didn't search, so this one may not be the lowest. We haven't tested this functional against measurements on such crystals."], "values": {"volume_Å3_per_atom": 22.81, "density_g_per_cm3": 6.27, "formation_energy_eV_per_atom": -2.131, "band_gap_eV": 0.0, "magnetic_order": "antiferromagnetic", "net_spin_moment_μB_per_formula_unit": 0.0, "largest_atomic_spin_moment_μB": 0.56}, "structure": {"cell": {"a": 5.672}, "sites": [["Ce", "4a", 0, 0, 0], ["S", "4b", 0.5, 0.5, 0.5]], "relaxed_in": "rev-vdW-DF2", "starting_structure": "a measured one from the Crystallography Open Database", "before_relaxation": {"space_group": "Fm-3m", "cell": {"a": 5.778}, "sites": [["Ce", "4a", 0, 0, 0], ["S", "4b", 0.5, 0.5, 0.5]]}}, "measured": ["Measured at an unlisted temperature: a = 5.778 Å (Wyckoff, Crystal Structures, volume 1, 1963; COD 9008614). The relaxed volume is 5.4% smaller."], "notes_on_the_results": {"notes": ["Relaxed CeS: space group Fm-3m, 2 atoms in the primitive cell, 22.81 Å³ per atom, 6.27 g/cm³", "Neighbours: Ce has 6 S at 2.84 Å [CeS₆ octahedron]. S has 6 Ce at 2.84 Å.", "Formation energy: −2.131 eV per atom, from fcc Ce (space group Fm-3m) and orthorhombic S₈ (space group Fddd).", "Magnetism: antiferromagnetic, with no net moment. Spins are opposed in 2/3 of the Ce–Ce pairs at 4.01 Å and in none at 5.67 Å. The spins form alternating (100) layers, 2.8 Å apart. The pairs that S bridges at over 140° are Ce–S–Ce at 5.67 Å (180°), all parallel. The moments within atomic spheres, whose radii are about 0.4 of each atom's shortest bond and so grow with it, are Ce ±0.56 μB. DFT often gives a metal weak moments that the real one lacks, so these may not be real.", "This is the lowest state found from 12 collinear starts. On the structure relaxed from parallel spins, rougher runs with fewer k-points give the states these energies in meV per Ce, by the share of Ce–Ce pairs that are opposed: this order (2/3 at 4.00 Å and none at 5.66 Å), −8.3; half at 4.00 Å and all at 5.66 Å, −5.5; no moments, −2.7; parallel (0.3 μB on Ce), 0. With each relaxed and with the full k-points, this state lies 6.6 meV per Ce below parallel spins.", "Band gap (rev-vdW-DF2): none, so it is a metal. The density of states at the Fermi level, averaged over about 0.1 eV, is 1.98 per eV per atom."]}, "run_times": {"this_calculation": ["VASP, rev-vdW-DF2 single point, 17 runs (light settings): from 10 s (2 atoms, 5×5×5 k-mesh, spin-polarised) to 4.6 min (4 atoms, 96 k-points, spin-polarised) on 16 vCPUs, summing to 15 min.", "The learned potential PET-OMat, finite-difference Hessian to precondition DFT's relaxation, 12 runs: from 8 s (2 atoms) to 11 s (4 atoms) on 4 vCPUs (AMD EPYC), summing to 1.9 min.", "VASP, rev-vdW-DF2 relaxation, 13 runs (spin-polarised): from 1.9 min (2 atoms, 13×13×13 k-mesh, 3 steps) to 12 min (4 atoms, 1,183 k-points, 3 steps) on 16 vCPUs, summing to 56 min.", "VASP, rev-vdW-DF2 single point with band energies (4 atoms, 1,372 k-points, bands at 144 k-points, spin-polarised): 2.6 min on 16 vCPUs (Intel Xeon).", "Together these used 20 vCPU-hours."]}}